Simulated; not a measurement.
{"material": "amorphous Si₇₈P₂₂ oxide", "family": "silicate glasses and oxynitrides", "design": {"base": "Si", "second": "P", "second_percent": 22, "third": null, "third_percent": 0, "fourth": null, "fourth_percent": 0, "nitrogen": 0}, "nominal_atomic_percent": {"O": 67.85, "P": 7.07, "Si": 25.08}, "method": "One cell of this glass, which learned potentials quenched from the melt and DFT then relaxed. One cell's values scatter about the glass's. Springs kept the hot anions from pairing. So fast a quench leaves more disorder than a real glass has, and the composition may really crystallise or unmix. VASP then calculated the cells in r²SCAN+rVV10 at one k-point, without spin. A cell counts as relaxed if no force is over 0.15 eV/Å. A learned potential proposes how the ions follow a strain or a field, and directions in which it slides are pinned. That can leave one cell's modulus a fifth too high. The moduli are Voigt's averages, an upper bound. Neighbours are counted within 1.32 times the cation's usual distance to its three nearest anions, and their means are over the cations. The mean bond length averages each kind of bond's median. The formation energy is from the elements' crystals and molecules, whose runs had their own cutoff and k-meshes, with no correction. The electrons' responses are plain r²SCAN's. The spectrum is of independent electrons on a finer mesh, with the empty bands raised by HSE06's shift. Tauc's line is fitted where α is 30,000 to 200,000 per cm, and no gap is given where it ends well below the cells' lowest transitions. The index is at 633 nm, from ε∞ in a finite field, with that spectrum's dispersion.", "check_against_measurements": {"summary": "Against measurements on dense films and bulk glasses of oxides and oxynitrides, this method's mean error, and its root-mean-square error in a change, were: density 1% low and 5% (45 cases); Young's modulus 18% low and 21% (29 cases); index 1% high and 3% (34 cases); dielectric constant κ 3% low and 37% (76 cases); Tauc gap 13% low and 23% (31 cases, and 1 with no value). Over amorphous materials of all sorts, they were 1% high and 2% for 50 bond lengths, and 1% high and 13% for 53 coordination numbers. No formation energy or thermal conductivity was compared.", "properties": {"density": {"bar": "met", "least_change_taken_as_resolved": "12%"}, "Young's modulus": {"bar": "missed, with an error in a change of 21% (23% among films), against a bar of 11% and 64% for predicting no change", "least_change_taken_as_resolved": "26%"}, "refractive index": {"bar": "missed, with an error in a change of 4.1% among films, against a bar of 3.5% and 19% for predicting no change", "least_change_taken_as_resolved": "7%"}, "dielectric constant κ": {"bar": "missed, with an error in a change of 37% (45% among films), against a bar of 15% and 90% for predicting no change", "least_change_taken_as_resolved": "57%"}, "Tauc gap": {"bar": "missed, with an error in a change of 23%, against a bar of 9% and 39% for predicting no change", "least_change_taken_as_resolved": "26%"}, "mean bond length": {"bar": "missed, with an error in a change of 2.7% among films, against a bar of 2% and 22% for predicting no change", "least_change_taken_as_resolved": "4%"}, "mean coordination number": {"bar": "missed, with an error in a change of 13% (15% among films), against a bar of 10% and 69% for predicting no change", "least_change_taken_as_resolved": "17%"}}}, "atoms_in_the_cell": {"O": 65, "P": 6, "Si": 25}, "density_g_per_cm3": 2.34, "youngs_modulus_gpa": 58.798, "mean_coordination": 4.0, "mean_bond_length_angstrom": 1.608, "formation_energy_ev_per_atom": -2.802, "static_dielectric_constant": 3.976, "refractive_index": 1.486, "tauc_gap_ev": 7.894, "bulk_modulus_gpa": 30.711, "shear_modulus_gpa": 24.895, "electronic_dielectric_constant": 2.185, "hse06_gap_between_levels_at_gamma_ev": 5.747, "failures": [], "structure_from_the_learned_potential": {"cubic_cell_side_angstrom": 11.111, "positions_angstrom": {"O": [[0.518, 0.622, 9.583], [1.0, 1.259, 0.942], [1.905, 2.061, 5.62], [3.473, 11.074, 5.414], [2.628, 8.717, 5.903], [10.438, 8.096, 1.212], [0.605, 8.413, 4.451], [5.341, 2.474, 9.003], [2.25, 9.893, 10.255], [5.473, 3.155, 6.488], [8.96, 5.642, 3.912], [8.045, 3.399, 10.376], [6.696, 4.566, 8.342], [1.032, 4.505, 6.897], [3.898, 4.423, 11.077], [10.638, 6.083, 5.551], [1.76, 7.094, 1.065], [3.26, 10.934, 1.258], [3.167, 5.143, 2.443], [10.824, 5.588, 0.136], [5.507, 8.391, 5.299], [0.22, 7.682, 9.97], [8.403, 5.919, 9.621], [0.743, 6.969, 7.536], [8.48, 8.233, 10.824], [5.996, 0.08, 8.07], [9.502, 1.309, 0.096], [9.218, 3.809, 8.108], [7.19, 2.262, 1.373], [0.176, 6.206, 2.998], [3.755, 6.759, 9.924], [4.382, 0.418, 10.13], [6.88, 6.984, 3.65], [7.719, 7.421, 6.038], [7.252, 4.779, 2.343], [9.019, 2.864, 2.963], [8.425, 6.784, 1.698], [1.48, 3.971, 0.989], [7.111, 8.072, 8.568], [8.94, 3.054, 5.624], [0.417, 9.518, 8.279], [11.09, 3.068, 10.261], [8.204, 1.401, 7.538], [6.504, 0.886, 5.606], [3.397, 2.449, 1.618], [9.519, 8.02, 7.842], [10.761, 1.837, 7.071], [6.621, 2.931, 3.99], [4.303, 7.186, 1.433], [1.77, 4.998, 9.687], [1.968, 6.409, 5.468], [10.902, 4.055, 4.175], [4.331, 2.138, 4.412], [2.561, 10.743, 7.857], [8.362, 9.36, 2.024], [7.934, 9.968, 6.817], [4.068, 4.618, 8.37], [4.67, 9.09, 10.88], [7.026, 0.911, 10.315], [2.187, 0.956, 3.312], [2.864, 7.599, 3.56], [0.885, 10.81, 5.915], [10.683, 1.456, 4.492], [6.218, 6.938, 10.774], [5.814, 5.791, 5.643]], "P": [[0.857, 5.87, 6.459], [10.554, 5.557, 4.066], [7.822, 6.078, 2.928], [6.278, 7.149, 5.347], [1.917, 7.879, 4.777], [8.9, 8.289, 1.216]], "Si": [[11.081, 1.536, 10.812], [0.303, 7.087, 0.356], [1.432, 10.52, 9.019], [0.503, 1.261, 5.818], [3.66, 10.337, 10.921], [2.428, 1.129, 1.738], [2.938, 6.738, 2.161], [9.294, 2.528, 7.128], [9.851, 2.802, 4.317], [2.993, 1.316, 4.665], [7.524, 7.253, 9.895], [4.714, 7.487, 11.016], [7.992, 1.943, 11.087], [5.368, 3.725, 7.986], [7.463, 3.146, 2.671], [8.051, 8.42, 7.275], [3.057, 3.989, 1.294], [8.094, 4.405, 9.118], [7.157, 0.272, 6.963], [5.747, 2.269, 5.175], [3.386, 5.187, 9.716], [0.707, 4.403, 10.765], [10.999, 8.027, 8.442], [5.692, 0.96, 9.387], [2.386, 10.294, 6.3]]}}, "structure_relaxed_by_dft": {"cubic_cell_side_angstrom": 11.101, "positions_angstrom": {"O": [[0.512, 0.602, 9.572], [1.008, 1.259, 0.929], [1.886, 2.055, 5.622], [3.466, 11.071, 5.402], [2.63, 8.708, 5.902], [10.43, 8.097, 1.213], [0.588, 8.386, 4.497], [5.322, 2.494, 9.009], [2.261, 9.87, 10.25], [5.466, 3.148, 6.493], [8.979, 5.633, 3.875], [8.049, 3.399, 10.361], [6.683, 4.578, 8.35], [1.056, 4.483, 6.9], [3.893, 4.432, 11.067], [10.642, 6.038, 5.539], [1.764, 7.082, 1.063], [3.26, 10.914, 1.273], [3.175, 5.137, 2.451], [10.796, 5.574, 0.161], [5.455, 8.27, 5.34], [0.21, 7.656, 9.963], [8.409, 5.926, 9.613], [0.714, 6.932, 7.53], [8.476, 8.244, 10.812], [5.956, 0.101, 8.052], [9.49, 1.302, 0.091], [9.207, 3.819, 8.089], [7.171, 2.265, 1.361], [0.21, 6.196, 3.0], [3.749, 6.771, 9.924], [4.363, 0.435, 10.132], [6.906, 6.992, 3.653], [7.726, 7.421, 6.026], [7.249, 4.79, 2.335], [9.008, 2.878, 2.942], [8.418, 6.801, 1.69], [1.481, 3.972, 0.991], [7.097, 8.067, 8.559], [8.934, 3.059, 5.603], [0.456, 9.482, 8.263], [11.087, 3.059, 10.244], [8.162, 1.425, 7.528], [6.484, 0.896, 5.584], [3.4, 2.443, 1.607], [9.505, 8.039, 7.838], [10.727, 1.817, 7.064], [6.606, 2.939, 3.974], [4.304, 7.193, 1.445], [1.758, 5.012, 9.689], [1.975, 6.4, 5.485], [10.905, 4.034, 4.149], [4.308, 2.161, 4.411], [2.573, 10.746, 7.853], [8.37, 9.378, 2.013], [7.898, 9.972, 6.81], [4.056, 4.637, 8.358], [4.688, 9.093, 10.875], [7.014, 0.914, 10.292], [2.171, 0.967, 3.31], [2.838, 7.596, 3.565], [0.884, 10.789, 5.918], [10.663, 1.436, 4.48], [6.22, 6.93, 10.774], [5.929, 5.693, 5.602]], "P": [[0.861, 5.842, 6.458], [10.565, 5.535, 4.048], [7.832, 6.083, 2.914], [6.306, 7.084, 5.336], [1.91, 7.865, 4.793], [8.897, 8.302, 1.211]], "Si": [[11.07, 1.526, 10.796], [0.3, 7.074, 0.366], [1.444, 10.502, 9.014], [0.487, 1.247, 5.815], [3.665, 10.329, 10.923], [2.427, 1.125, 1.735], [2.936, 6.732, 2.169], [9.271, 2.535, 7.113], [9.842, 2.788, 4.296], [2.979, 1.326, 4.66], [7.521, 7.255, 9.889], [4.718, 7.489, 11.016], [7.98, 1.942, 11.069], [5.356, 3.739, 7.982], [7.447, 3.151, 2.658], [8.036, 8.425, 7.265], [3.058, 3.987, 1.296], [8.091, 4.413, 9.109], [7.124, 0.289, 6.951], [5.731, 2.285, 5.163], [3.375, 5.2, 9.71], [0.698, 4.398, 10.761], [10.986, 8.009, 8.436], [5.669, 0.977, 9.379], [2.391, 10.285, 6.3]]}}, "run_times": ["melt and quench on the learned potential PET-MAD-S 1.6, 6 runs (96 to 103 atoms): 3,250 to 7,016 s each on 4 vCPUs (AMD EPYC, Intel Xeon).", "r²SCAN+rVV10 relaxation in VASP, 6 runs (96 to 103 atoms): 324 to 518 s each on 16 vCPUs (AMD EPYC, Intel Xeon).", "r²SCAN response to a field in VASP, 4 runs (96 to 103 atoms): 623 to 1,949 s each on 16 vCPUs (AMD EPYC, Intel Xeon).", "r²SCAN response to a field in VASP (again, by damped steps, as the Born charges had missed their sum rule), 3 runs (99 to 103 atoms): 948 to 2,749 s each on 16 vCPUs (AMD EPYC, Intel Xeon).", "r²SCAN+rVV10 force constants in VASP, 4 runs (96 to 103 atoms): 485 to 705 s each on 16 vCPUs (AMD EPYC, Intel Xeon).", "r²SCAN+rVV10 elastic constants in VASP, 6 runs (96 to 103 atoms): 597 to 1,178 s each on 16 vCPUs (AMD EPYC).", "HSE06 levels in VASP, 4 runs (96 to 103 atoms): 113 to 207 s each on 16 vCPUs (AMD EPYC, Intel Xeon).", "r²SCAN optical spectrum in VASP, 4 runs (96 to 103 atoms): 426 to 812 s each on 16 vCPUs (AMD EPYC, Intel Xeon)."]}